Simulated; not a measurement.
{"formula": "MgS", "space_group": "R3m", "property": "electric field gradients and quadrupole couplings", "method": {"name": "r²SCAN", "program": "dft", "known_error": "In our tests on 74 crystals, 83 quadrupole couplings of various elements lay typically 10% from the measured ones, and within 25% four times in five, though small ones can be far off."}, "notes": ["The gradients are for atoms at rest. Vzz is the tensor's principal value of largest size. A coupling is the size of eQVzz/h, for the isotope's tabulated quadrupole moment Q (Stone, IAEA, INDC(NDS)-0833, 2021). A site's number counts its element's sites in the structure's order.", "The remaining notes are on the crystal's structure and ground state.", "The gap in r²SCAN is typically 20 to 30% too narrow, by our tests."], "values": {"sites": {"Mg1": {"Vzz_1e21_V_per_m2": 0.063, "asymmetry": 0.0, "Vzz_axis": "along c (towards a neighbouring S)", "isotope": "25Mg", "quadrupole_coupling_size_MHz": 0.303, "highest_NQR_line_MHz": 0.091}, "Mg2": {"Vzz_1e21_V_per_m2": 0.101, "asymmetry": 0.0, "Vzz_axis": "along c (towards a neighbouring S)", "isotope": "25Mg", "quadrupole_coupling_size_MHz": 0.487, "highest_NQR_line_MHz": 0.146}, "Mg3": {"Vzz_1e21_V_per_m2": 0.101, "asymmetry": 0.0, "Vzz_axis": "along c (towards a neighbouring S)", "isotope": "25Mg", "quadrupole_coupling_size_MHz": 0.487, "highest_NQR_line_MHz": 0.146}, "Mg4": {"Vzz_1e21_V_per_m2": 0.172, "asymmetry": 0.0, "Vzz_axis": "along c (towards a neighbouring S)", "isotope": "25Mg", "quadrupole_coupling_size_MHz": 0.828, "highest_NQR_line_MHz": 0.248}, "Mg5": {"Vzz_1e21_V_per_m2": 0.144, "asymmetry": 0.0, "Vzz_axis": "along c (towards a neighbouring S)", "isotope": "25Mg", "quadrupole_coupling_size_MHz": 0.691, "highest_NQR_line_MHz": 0.207}, "Mg6": {"Vzz_1e21_V_per_m2": 0.101, "asymmetry": 0.0, "Vzz_axis": "along c (towards a neighbouring S)", "isotope": "25Mg", "quadrupole_coupling_size_MHz": 0.485, "highest_NQR_line_MHz": 0.146}, "Mg7": {"Vzz_1e21_V_per_m2": 0.101, "asymmetry": 0.0, "Vzz_axis": "along c (towards a neighbouring S)", "isotope": "25Mg", "quadrupole_coupling_size_MHz": 0.485, "highest_NQR_line_MHz": 0.146}, "Mg8": {"Vzz_1e21_V_per_m2": 0.089, "asymmetry": 0.0, "Vzz_axis": "along c (towards a neighbouring S)", "isotope": "25Mg", "quadrupole_coupling_size_MHz": 0.43, "highest_NQR_line_MHz": 0.129}, "S1": {"Vzz_1e21_V_per_m2": -0.053, "asymmetry": 0.0, "isotope": "33S", "quadrupole_coupling_size_MHz": 0.089, "highest_NQR_line_MHz": 0.045}, "S2": {"Vzz_1e21_V_per_m2": -0.055, "asymmetry": 0.0, "isotope": "33S", "quadrupole_coupling_size_MHz": 0.092, "highest_NQR_line_MHz": 0.046}, "S3": {"Vzz_1e21_V_per_m2": -0.052, "asymmetry": 0.0, "isotope": "33S", "quadrupole_coupling_size_MHz": 0.088, "highest_NQR_line_MHz": 0.044}, "S4": {"Vzz_1e21_V_per_m2": -0.25, "asymmetry": 0.0, "isotope": "33S", "quadrupole_coupling_size_MHz": 0.422, "highest_NQR_line_MHz": 0.211}, "S5": {"Vzz_1e21_V_per_m2": -0.049, "asymmetry": 0.0, "isotope": "33S", "quadrupole_coupling_size_MHz": 0.082, "highest_NQR_line_MHz": 0.041}, "S6": {"Vzz_1e21_V_per_m2": -0.053, "asymmetry": 0.0, "isotope": "33S", "quadrupole_coupling_size_MHz": 0.09, "highest_NQR_line_MHz": 0.045}, "S7": {"Vzz_1e21_V_per_m2": -0.056, "asymmetry": 0.0, "isotope": "33S", "quadrupole_coupling_size_MHz": 0.094, "highest_NQR_line_MHz": 0.047}, "S8": {"Vzz_1e21_V_per_m2": -0.26, "asymmetry": 0.0, "isotope": "33S", "quadrupole_coupling_size_MHz": 0.43, "highest_NQR_line_MHz": 0.215}}}, "structure": {"cell": {"a": 4.021, "c": 77.766}, "sites": [["Mg", "3a", 0, 0, 0], ["Mg", "3a", 0, 0, 0.0832], ["Mg", "3a", 0, 0, 0.1664], ["Mg", "3a", 0, 0, 0.2496], ["Mg", "3a", 0, 0, 0.6248], ["Mg", "3a", 0, 0, 0.7083], ["Mg", "3a", 0, 0, 0.7915], ["Mg", "3a", 0, 0, 0.8747], ["S", "3a", 0, 0, 0.0316], ["S", "3a", 0, 0, 0.1148], ["S", "3a", 0, 0, 0.198], ["S", "3a", 0, 0, 0.2812], ["S", "3a", 0, 0, 0.6564], ["S", "3a", 0, 0, 0.7398], ["S", "3a", 0, 0, 0.823], ["S", "3a", 0, 0, 0.9062]], "relaxed_in": "r²SCAN", "starting_structure": "a guess, made by putting other elements into another crystal's structure, and relaxing or resizing it with learned potentials"}, "ground_state": {"method": "r²SCAN", "program": "dft", "energy_above_hull_meV_per_atom": 25, "magnetic_order": "none"}, "notes_on_the_results": {"notes": ["The remaining notes are on the crystal's structure and ground state.", "The crystal lies 25 meV per atom above another structure of this formula, a measured one (COD 9008672) in space group Fm-3m."]}, "run_times": {"this_property": ["r²SCAN single point with electric field gradients (16 atoms, 121 k-points): 16 s on 4 vCPUs (AMD EPYC)."]}}